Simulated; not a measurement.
{"formula": "C7H16ClN3SSn", "space_group": "P-1", "property": "orbital make-up of the electronic states", "method": {"name": "r²SCAN+rVV10, with Löwdin's projections of the states", "program": "our DFT code", "known_error": "In our tests on 61 crystals, our DFT code and VASP agreed within 0.05 eV on a centre and 1 point on a share nine times in ten, but another choice of orbitals often changes a share by 10 to 60% of itself, and typically moves a centre by 0.1 eV, or by 0.3 for an early metal's d and 0.7 for a metal's p."}, "notes": ["Our DFT code projects the states on free atoms' orbitals, made orthogonal by Löwdin's method, and our own script averages over energy, so counts and shares are approximate.", "A shell's centre is the mean energy of the middle 80% of its filled states, over all its element's atoms, and its marks are the means around their 10% and 90% points. Its count includes its share of the bonds, so a formally empty shell has one too.", "What a shell has below the lowest energy that is counted, as in the 2s bands of N, O and F, is left out, so its count can be short.", "Energies are from the valence-band top, and states are counted down to −12 eV, or −17 for Sn 5s. A shell may have gaps between its marks, so its centre is a mean and needn't be a level. Weight in a distant band can pull a mark far out, and the centre too.", "The shares of the highest filled and the lowest empty state are means over any states that are degenerate with them. Those within 0.3 eV can differ, since a flatter band nearby can outweigh that state.", "The rest of the states lies in shells that aren't named, such as most elements' outer s, or in no orbital, as between the atoms.", "These states are calculated without spin–orbit coupling, which would split Sn 5p.", "The remaining notes are on the crystal's structure and ground state.", "In a crystal of molecules, the gap in r²SCAN+rVV10 was typically 35 to 45% narrower than by G₀W₀ in our tests."], "values": {"filled_shells": {"N 2p": {"electrons_per_atom": 3.4, "centre_eV": -4.6, "lower_mark_eV": -9.4, "upper_mark_eV": -0.3}, "H 1s": {"electrons_per_atom": 0.6, "centre_eV": -5.09, "lower_mark_eV": -7.6, "upper_mark_eV": -3.4}, "Sn 5s": {"electrons_per_atom": 1.1, "centre_eV": -7.41, "lower_mark_eV": -13.5, "upper_mark_eV": -4.5}, "Sn 5p": {"electrons_per_atom": 1.4, "centre_eV": -3.07, "lower_mark_eV": -6.3, "upper_mark_eV": -1.7}, "C 2p": {"electrons_per_atom": 3.0, "centre_eV": -4.94, "lower_mark_eV": -7.3, "upper_mark_eV": -2.4}, "S 3p": {"electrons_per_atom": 4.3, "centre_eV": -2.43, "lower_mark_eV": -6.4, "upper_mark_eV": -0.8}, "Cl 3p": {"electrons_per_atom": 5.6, "centre_eV": -1.88, "lower_mark_eV": -3.5, "upper_mark_eV": -1.4}}, "shares_within_0.3_eV_of_the_valence_band_top_percent": {"N 2p": 64, "C 2p": 21, "H 1s": 7, "S 3p": 5, "the rest": 2}, "shares_within_0.3_eV_of_the_conduction_band_bottom_percent": {"C 2p": 54, "N 2p": 25, "H 1s": 12, "S 3p": 2, "Sn 5p": 1, "Sn 5s": 1, "the rest": 6}, "shares_of_the_highest_filled_state_percent": {"N 2p": 58, "C 2p": 20, "S 3p": 13, "H 1s": 6, "the rest": 2}, "shares_of_the_lowest_empty_state_percent": {"C 2p": 55, "N 2p": 24, "H 1s": 12, "S 3p": 1, "Sn 5p": 1, "the rest": 6}}, "structure": {"cell": {"a": 7.473, "b": 7.479, "c": 12.469, "alpha": 92.15, "beta": 100.39, "gamma": 119.47}, "sites": [["N", "2i", 0.1823, 0.3492, 0.045], ["N", "2i", 0.292, 0.5302, 0.9048], ["N", "2i", 0.3086, 0.5239, 0.7972], ["H", "2i", 0.0622, 0.6136, 0.4163], ["H", "2i", 0.1119, 0.2103, 0.072], ["H", "2i", 0.2338, 0.8889, 0.4446], ["H", "2i", 0.1515, 0.6101, 0.0737], ["H", "2i", 0.1785, 0.4865, 0.1901], ["H", "2i", 0.1862, 0.7492, 0.3131], ["H", "2i", 0.3734, 0.821, 0.6167], ["H", "2i", 0.3273, 0.5666, 0.593], ["H", "2i", 0.3686, 0.2206, 0.5375], ["H", "2i", 0.3954, 0.9422, 0.8522], ["H", "2i", 0.4014, 0.6449, 0.1342], ["H", "2i", 0.3668, -0.0257, 0.1925], ["H", "2i", 0.4603, 0.1485, 0.6611], ["H", "2i", 0.584, 0.8876, 0.9228], ["H", "2i", 0.5436, 0.4149, 0.6528], ["H", "2i", 0.4115, 0.2223, 0.3584], ["Sn", "2i", 0.1422, 0.2027, 0.6836], ["C", "2i", 0.1181, 0.7585, 0.3818], ["C", "2i", 0.2116, 0.3526, 0.9419], ["C", "2i", 0.2316, 0.5337, 0.1147], ["C", "2i", 0.4105, 0.7022, 0.7647], ["C", "2i", 0.4242, 0.7144, 0.6475], ["C", "2i", 0.4144, 0.2555, 0.627], ["C", "2i", 0.5137, 0.901, 0.8412], ["S", "2i", 0.1338, 0.1081, 0.8702], ["Cl", "2i", 0.0379, 0.1898, 0.3745]], "relaxed_in": "r²SCAN+rVV10", "starting_structure": "a measured one from the Crystallography Open Database"}, "ground_state": {"method": "r²SCAN+rVV10", "program": "our DFT code", "energy_above_hull_meV_per_atom": 181, "magnetic_order": "none"}, "notes_on_the_results": {"notes": ["The remaining notes are on the crystal's structure and ground state.", "Its volume ends 9% smaller than in the measured structure from which it began. The calculation leaves out thermal and zero-point expansion."]}, "run_times": {"this_property": ["Our DFT code, r²SCAN+rVV10 single point with density of states (58 atoms, 48 k-points, 405-point k-mesh for the density of states): 3.3 min on 16 vCPUs (Intel Xeon)."]}}